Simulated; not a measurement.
{"formula": "Zn8TeSe7", "space_group": "F-43m", "property": "point defect", "of": {"defect": "Zn vacancy", "site": ["Zn", "16e", 0.6247, 0.6247, 0.6247]}, "method": {"name": "r²SCAN supercell at one k-point, searched from several starting structures in PBEsol, corrected for its size, and set against HSE06's band edges, with the energies of the states that are stable or nearly so from a larger supercell of 128 atoms", "program": "VASP 6.6.1, with our DFT code for the band edges and the permittivity, and pydefect 0.10.1 for the correction", "known_error": "This sort of defect wasn't checked systematically, but donors' levels deeper than 0.1 eV were 0.4 eV from measured ones on average, and anion vacancies' 0.6 eV, and localised holes were up to 0.8 eV too deep; formation energies were 0.5 eV off for Schottky and Frenkel pairs, nearly all in halides, and a like calculation of neutral oxygen vacancies was 0.8 eV off; those tests had no larger supercell."}, "notes": ["At a charge of 0 or above, the vacancy's holes can bond the anions around it in many ways. So further starting structures brought those anions together, or moved one towards the empty site. The most promising new structures, if any, were also relaxed in r²SCAN, and count where it finds them clearly lower. A still lower one isn't ruled out.", "The remaining notes are on the crystal's structure and ground state.", "The gap in r²SCAN is typically 20 to 30% too narrow, by our tests.", "With spin–orbit coupling a gap in r²SCAN is usually too narrow, so it needn't be nearer the real one than the gap without."], "caution": "Some of these results are doubtful; see the notes after them.", "structure": {"cell": {"a": 11.449}, "sites": [["Zn", "16e", 0.1299, 0.1299, 0.1299], ["Zn", "16e", 0.6247, 0.6247, 0.6247], ["Te", "4a", 0, 0, 0], ["Se", "4b", 0.5, 0.5, 0.5], ["Se", "24g", 0.5005, 0.25, 0.25]], "relaxed_in": "r²SCAN", "starting_structure": "an ordered model of a disordered alloy, made by putting other elements into a structure from the Materials Project or the Crystallography Open Database and relaxing it with the learned potential PET-OMat"}, "values": {"host_band_gap_eV": 2.12, "stable_charges": [0, -1, -2], "further_charges_may_be_stable": true, "transition_levels": [{"charges": "0/-1", "above_valence_band_eV": null, "below_conduction_band_eV": null}, {"charges": "-1/-2", "above_valence_band_eV": 0.66, "below_conduction_band_eV": 1.47}], "formation_energy_with_fermi_level_at_valence_band_top_eV": {"+2": 2.53, "0": null, "-1": 2.82, "-2": 3.48}, "formation_energy_with_fermi_level_in_mid_gap_eV": 1.35, "growth_for_these_energies": {"favours_the_defect": "most", "chemical_potentials_from_elements_at_0_K_eV": {"Zn": -1.14}, "in_equilibrium_with": ["the phases into which the crystal would decompose, in its place", "elemental Te", "solid ZnTe from the Materials Project"]}, "opposite_growth": {"chemical_potentials_from_elements_at_0_K_eV": {"Zn": 0.0}, "in_equilibrium_with": ["the phases into which the crystal would decompose, in its place", "elemental Zn"], "adds_to_formation_energy_eV": 1.14}, "unpaired_electrons": {"-1": 1, "-2": 0}}, "ground_state": {"method": "r²SCAN", "program": "our DFT code", "energy_above_hull_meV_per_atom": 13, "magnetic_order": "none"}, "notes_on_the_results": {"notes": ["Charges from +2 to −2 were calculated, in a supercell of 64 atoms whose images lie 11.4 Å apart. There, at one mean-value k-point, away from Γ, VASP relaxed 56 defect structures with PBEsol, and then, with r²SCAN, the best at each charge that the defect held. A relaxation stops, often at its first step in the second functional, once it is predicted to gain under 4 meV more in the first or 8 meV in the second, and that gain is counted. One that runs out of steps may have up to 50 meV left. The size correction (after Kumagai and Oba) uses a static permittivity of 9.7. Each of two sites of Zn had its own search through the charges. The numbers here are for the site Zn2, on which the defect costs least in r²SCAN, to within 0.1 eV, in mid-gap.", "Aligned by the mean electrostatic potential, HSE06's valence-band top lies 0.31 eV below r²SCAN's, and its conduction-band bottom 0.22 eV above r²SCAN's, whose gap is 1.60 eV with the supercell's settings. These values leave out spin–orbit coupling, which narrows the ground state's gap by 0.16 eV. Unless it is said below, a deep level stays put while those edges move, so its depth changes by that edge's shift.", "With r²SCAN, VASP also relaxed the states that are stable or nearly so in a larger supercell, of 128 atoms whose images lie 16.2 Å apart, and corrected them likewise. That changed their energies by +0.20 eV at +2, +0.22 eV at +1, 0.00 eV at 0, +0.03 eV at −1 with the hole trapped and 0.00 eV at −2. The results include those changes, while the structures, the relaxation that follows a capture and any other state's energy are the first cell's. Counting from the valence-band top, the first cell alone gave (+2/−1) unsettled at 0.15 eV; (−1/−2) at 0.69 eV.", "The level (0/−1) isn't given: a further hole may well be held like the one before it, but this method can't show how deeply. At the level (−1/−2) the hole is localised on a single Se (one with 3 Zn neighbours), though it is at the point of spreading. Its energy is taken from the orbital that it empties, in the distorted cell with that orbital filled, since r²SCAN would spread it out, and moves with the valence-band top from r²SCAN to HSE06.", "At a charge of −2, its 4 nearest Se (at first 2.48 Å away) move about 0.1 Å inwards. At a charge of +2, one Se atom nearby moves 3.1 Å, into the empty site, and then has 3 Se at 2.58 Å. At a charge of −1 the defect has the localised hole. 56% of its orbital is on one Se. The Se's 3 bonds to Zn, of 2.41 Å, lengthen by 0.08 Å. The Se moves 0.33 Å relative to those neighbours.", "At a charge of 0 it or the atoms near it can rearrange, but the best such structure that was found misses being stable by 0.13 eV where it comes nearest: one Se atom nearby moves 1.0 Å towards the site, and then has 1 Se at 2.43 Å and 2 Zn at 2.49 Å, while one other Se atom moves 0.7 Å.", "These energies put the crystal 13 meV per atom above its competing phases of other formulas, which is within the functional's error, so it is taken as level with them, which narrows the chemical potentials' range or fixes them.", "The following capture's numbers are only for information, and aren't settled, since the carrier is loosely trapped, and in GaN such a one's emission came out 0.8 eV too low. At a charge of −1 the defect can capture an electron from the conduction-band bottom, which frees 1.47 eV. The atoms then move, by 4.2 amu^½ Å in mass-weighted distance, and give 0.36 eV to phonons, so the emission peaks at 1.11 eV. Of that relaxation, 0.07 eV is the correction for the cell's size, mostly for the ions' polarisation beyond it. The motion and its forces are only those within the cell. By the forces that set off that motion, the phonons' mean energy is 18 meV, and so the Huang–Rhys factor is 20. That makes the band 0.19 eV wide at half its height in the cold, and 0.33 eV at 300 K. The two states' parabolas cross 0.86 eV up, which is the classical barrier to capture without light. Any error in HSE06's gap passes into these energies.", "The levels on the other site are only for information, and are from r²SCAN's energies in the first supercell, counted from HSE06's valence-band top. On Zn1 it costs 0.06 eV less in mid-gap, and has (0/−1) not settled; (−1/−2) at 1.12 eV. So a lower state on another site may have been missed.", "These further numbers aren't settled. By r²SCAN's own states, at +2, +1, 0 and −2, without the trapped one, (+2/0) lies 0.16 eV above the valence-band top, and (0/−2) lies 0.32 eV above the valence-band top.", "Whether a charge more positive than 0 is stable isn't known, since that turns on an energy that this method can't give.", "These numbers aren't settled, and are only for information. With the Fermi level at the valence-band top, the formation energy came out at 3.53 eV at a charge of +1 and 2.72 eV or less at 0. A bound isn't a run's energy, but that of the next charge with a weakly bound carrier added.", "With the Fermi level less than 0.39 eV below the conduction-band bottom its energy is below zero, so it would form until it had pushed the Fermi level back.", "In GaN, two holes that spread as far over their neighbours as this one still came out about 0.2 eV too deep in the larger supercell. At a charge of +2 it has in effect become Se on Zn's site beside a vacancy of Se. No barrier to that change was calculated, so a plain vacancy may persist, with other levels. Only the nearest neighbours are listed, so longer bonds may be left out. An element's sites are numbered in the order in which the structure lists them."]}, "run_times": {"this_property": ["Our DFT code, r²SCAN single point (16 atoms, 3×3×3 k-mesh): 9 s on 4 vCPUs (Intel Xeon 6975P-C).", "Our DFT code, HSE06 single point with band energies (16 atoms, 3×3×3 k-mesh, bands at 1 k-point): 46 s on 16 vCPUs (AMD EPYC).", "Our DFT code, r²SCAN single point with band energies (16 atoms, 4×4×4 k-mesh, bands at 4 k-points): 11 s on 4 vCPUs (AMD EPYC).", "Our DFT code, r²SCAN DFPT Γ-point phonons, permittivity and Born charges with their ground state (16 atoms, 4×4×4 k-mesh, further k-points of its own for the field's response): 81 s on 16 vCPUs (AMD EPYC).", "pydefect, finite-size charge corrections, 63 runs: 2 to 4 s each on 4 vCPUs, summing to 2.3 min.", "Its runs, timed or not, include those on the perfect crystal, and any on an element, but not those behind its hull of competing phases."]}}